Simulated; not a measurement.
{"what": "The passage of one Sc atom through monolayer 1H-MoSe₂ with two neighbouring empty Se columns.", "series": ["Metals through monolayer 1H-MoSe₂ with two neighbouring empty Se columns (the metal changes)", "Sc through openings in monolayer 1H-MoSe₂ (the opening changes)"], "method": "Plane-wave PAW DFT in our DFT code, with a smooth cutoff about 450 eV, Gaussian smearing of 0.01 eV, a dipole correction and a search for lower electronic states at each minimum and top. Structures, and every value that names no other method, are from r²SCAN+rVV10 on Γ alone, at its own lattice constant. The values of HSE06+rVV10, rev-vdW-DF2, RPBE are single points at those structures, and not their own minima or saddles. HSE06's rVV10 has our DFT code's own fitted damping. RPBE has no dispersion. Each value under energies includes the change that r²SCAN+rVV10 gave on a Γ-centred 3×3 k-mesh. The periodic cell is neutral, with one guest, and the sheet free-standing, with no substrate, metal film or field. Energies are static, with no zero-point or thermal terms, and with collinear spin and no spin–orbit coupling.", "search": "The learned potential PET-MAD-S 1.6 proposed the structures: it dropped the atom on up to ten spots of each face (or of one, where they're alike) and put it at 16 random places in the sheet, all within 3.1 Å of the defect's middle, and relaxed 14 ways through, of which 1 had its minima relaxed in DFT. The minima and tops given here were then relaxed in r²SCAN+rVV10, with every atom free and the cell fixed, the tops by a climbing elastic band. The atom was also dropped into the widest channel in r²SCAN+rVV10 itself. The path is the lowest over all those hops, which may be joined through copies by symmetry. Hops that looked far lower than the highest weren't climbed. No path was tried on which the atom stays behind in place of one of the sheet's, so a lower route may exist. Bands were split at their relaxed dips, which then count as stops.", "lab_check": "The barriers are unchecked, as we found no measured one for a metal's passage through a known opening. Against related measurements, mostly on supported sheets or bulk crystals, r²SCAN+rVV10 missed two of our marks. Taking a top under the free atom's energy plus 0.3 eV as passable, it gave 4 of 5 reported outcomes (3 of them inferred with DFT's help), but not the only one that was blocked, Au at bilayer silica. For K on graphene it gave a binding 46% (0.46 eV) stronger, and a height just over 7% lower, than those on graphite, against marks of 25% and 7%. It met our marks on 6 bond lengths in graphene's holes (1.2% off on average; 4 are EXAFS fits of N-doped carbon powders) and on adatoms' sites and magnetism (5 of 6 right, but not Co's site).", "known_errors": "The search can miss a lower path or minimum. A second one, with other random starts and twice the effort, moved 5 of 58 random cases' barriers by over 0.1 eV: one down by 0.4 eV (53%), and four up by 8 to 14%. Another learned potential led DFT to a barrier over 0.1 eV lower in 2 of 27 (by 4 to 5%), and to such a deeper minimum in 1 of 28 (by 7% of its binding). Cells about twice as large moved 10 barriers by 0.05 eV on average (1.5% of their mean, but 45% of the smallest), and their binding energies by up to 7%, though the cases that depend most on the k-mesh weren't among them. In 4 cases VASP, on the same structures, differed by up to 0.02 eV in the barrier (at most 8%) and up to 0.13 eV in the binding energy (29% of that one).", "definitions": "A minimum counts if the guest has pulled none of the sheet's atoms from its place and lies within 3.9 Å of the defect's axis, or else only where no other was found. A landing is the lowest such one that an atom dropped from that side relaxed into, which can lie within the sheet, or at which the proposed paths stopped at over 2.2 Å from the middle on that side, if the way from there has the same top. A barrier is the path's top over that landing, so it leaves out the energy to get away again afterwards. The binding energy is the free atom's and the empty sheet's, less that of the deepest minimum that counts, which needn't lie on the path. A height is over the sheet's middle plane, as that lies about the atom. The solid metal is hcp Sc.", "empty_sheet": {"cell": "Mo27Se50", "unstrained_lattice_constant_A": 3.304, "faces_are_alike": true, "widest_straight_channel_radius_to_the_nuclei_A": 2.0, "cell_moment_muB": {"r²SCAN+rVV10": 0.0, "HSE06+rVV10": 0.0, "rev-vdW-DF2": 0.0, "RPBE": 0.0}, "highest_filled_and_lowest_empty_level_from_the_upper_vacuum_eV": {"r²SCAN+rVV10": [-5.41, -4.77], "HSE06+rVV10": [-5.7, -4.52]}, "about": "This is the lowest form that was found from starts near the plain cut. One whose atoms have hopped to other sites could be lower.", "largest_move_as_the_opening_relaxed_A": 1.86}, "free_atom_moment_muB": {"r²SCAN+rVV10": 1.0, "HSE06+rVV10": 1.0, "rev-vdW-DF2": 1.0, "RPBE": 1.0}, "outcome": "A trap lies on the path, out of which the atom has to climb about 1.4 eV in r²SCAN+rVV10, more than the barrier from above. In r²SCAN+rVV10 the opening holds the atom 3.8 eV more tightly than the perfect sheet does, so getting away costs more than passing.", "energies": {"barrier_from_above_eV": {"HSE06+rVV10": 0.72, "rev-vdW-DF2": 0.87, "RPBE": 1.15}, "binding_energy_eV": {"r²SCAN+rVV10": 5.85, "HSE06+rVV10": 5.75, "rev-vdW-DF2": 5.58, "RPBE": 4.82}, "top_over_the_free_atom_eV": {"r²SCAN+rVV10": -4.51, "HSE06+rVV10": -4.7, "rev-vdW-DF2": -4.18, "RPBE": -3.27}, "top_over_the_deepest_minimum_eV": {"HSE06+rVV10": 1.05, "rev-vdW-DF2": 1.41, "RPBE": 1.55}, "deepest_minimum_over_the_solid_metal_eV": {"r²SCAN+rVV10": -1.65}, "deepest_minimum_over_an_adatom_on_the_perfect_sheet_eV": {"r²SCAN+rVV10": -3.84, "HSE06+rVV10": -4.15, "rev-vdW-DF2": -3.7, "RPBE": -3.52}, "top_over_an_adatom_on_the_perfect_sheet_eV": {"HSE06+rVV10": -3.09, "rev-vdW-DF2": -2.29, "RPBE": -1.97}}, "landing_from_above": {"height_A": 2.16, "nearest_neighbours_A": {"Se": [2.58, 2.59, 2.67], "Mo": [2.73, 2.9, 3.12]}, "guest_hirshfeld_moment_muB": 0.01, "guest_bader_charge_e": 1.52, "largest_move_of_a_sheet_atom_A": 0.31, "cell_moment_muB": {"r²SCAN+rVV10": 1.0, "HSE06+rVV10": 1.0, "rev-vdW-DF2": 1.0, "RPBE": 1.0}, "highest_filled_and_lowest_empty_level_from_the_upper_vacuum_eV": {"r²SCAN+rVV10": [-4.78, -4.43], "HSE06+rVV10": [-5.02, -4.33]}}, "deepest_minimum": {"height_A": 2.05, "nearest_neighbours_A": {"Se": [2.57, 2.59, 2.64], "Mo": [2.75, 2.98, 3.08]}, "guest_hirshfeld_moment_muB": 0.02, "guest_bader_charge_e": 1.57, "sheet_bonds_opened": ["Mo–Mo from 2.52 to 3.42 Å", "Mo–Mo from 2.70 to 4.10 Å"], "sheet_bonds_made": ["Mo–Mo from 3.89 to 2.37 Å"], "largest_move_of_a_sheet_atom_A": 1.29, "cell_moment_muB": {"r²SCAN+rVV10": 1.0, "HSE06+rVV10": 1.0, "rev-vdW-DF2": 1.0, "RPBE": 1.0}, "highest_filled_and_lowest_empty_level_from_the_upper_vacuum_eV": {"r²SCAN+rVV10": [-4.85, -4.5], "HSE06+rVV10": [-5.16, -4.37]}}, "top_of_the_path": {"nearest_neighbours_A": {"Mo": [2.53, 2.54, 2.79, 2.85], "Se": [2.59, 2.67, 2.72, 2.98]}, "guest_hirshfeld_moment_muB": 0.22, "guest_bader_charge_e": 1.47, "sheet_bonds_opened": ["Mo–Mo from 2.52 to 3.29 Å", "Mo–Mo from 2.70 to 4.21 Å"], "sheet_bonds_made": ["Mo–Mo from 3.89 to 2.37 Å"], "largest_move_of_a_sheet_atom_A": 1.27, "cell_moment_muB": {"r²SCAN+rVV10": 1.0, "HSE06+rVV10": 1.0, "rev-vdW-DF2": 1.0, "RPBE": 1.0}, "highest_filled_and_lowest_empty_level_from_the_upper_vacuum_eV": {"r²SCAN+rVV10": [-5.41, -4.92], "HSE06+rVV10": [-5.69, -4.82]}, "energy_of_bending_the_sheet_alone_eV": 1.98}, "path": {"about": "From above to below, in r²SCAN+rVV10, without the finer mesh. Energies count from the landing from above, and the images' include the smearing's entropy.", "steps": [{"minimum_eV": 0.0, "height_A": 2.16, "nearest_neighbours_A": {"Se": [2.58, 2.59, 2.67], "Mo": [2.73, 2.9, 3.12]}}, {"hop": "climbed", "top_eV": 0.33, "images_height_A": [2.16, 2.11, 2.11, 2.1, 2.05], "images_eV": [0.0, 0.13, 0.33, 0.07, -0.47], "images_cell_moment_muB": [1.0, 1.0, 1.0, 1.0, 1.0]}, {"minimum_eV": -0.47, "height_A": 2.05, "nearest_neighbours_A": {"Se": [2.57, 2.59, 2.64], "Mo": [2.75, 2.98, 3.08]}}, {"hop": "climbed", "top_eV": 0.88, "images_height_A": [2.05, 1.48, 0.65, 0.23, 0.0], "images_eV": [-0.47, 0.13, 0.88, 0.81, 0.77], "images_cell_moment_muB": [1.0, 1.0, 1.0, 1.0, 1.0]}, {"minimum_eV": 0.77, "height_A": 0.0, "nearest_neighbours_A": {"Mo": [2.48, 2.5, 2.73, 2.76], "Se": [2.73, 2.73, 2.85, 2.85, 2.92, 2.93]}}, {"hop": "a copy of another by symmetry", "top_eV": 0.88, "images_height_A": [-0.0, -0.23, -0.65, -1.48, -2.05], "images_eV": [0.77, 0.81, 0.88, 0.13, -0.47], "images_cell_moment_muB": [1.0, 1.0, 1.0, 1.0, 1.0]}, {"minimum_eV": -0.47, "height_A": -2.05, "nearest_neighbours_A": {"Se": [2.57, 2.59, 2.64], "Mo": [2.75, 2.98, 3.08]}}, {"hop": "climbed", "top_eV": 0.33, "images_height_A": [-2.05, -2.1, -2.11, -2.11, -2.16], "images_eV": [-0.47, 0.09, 0.33, 0.12, 0.0], "images_cell_moment_muB": [1.0, 1.0, 1.0, 1.0, 1.0]}, {"minimum_eV": 0.0, "height_A": -2.16, "nearest_neighbours_A": {"Se": [2.58, 2.59, 2.67], "Mo": [2.73, 2.9, 3.12]}}], "crosses_this_far_from_the_axis_A": 1.7}, "structures": {"about": "Cartesian positions in Å, from r²SCAN+rVV10, of the guest and of 24 of the sheet's atoms about its way.", "cell": [[14.866, 8.583, 0.0], [-14.866, 8.583, 0.0], [0.0, 0.0, 17.0]], "empty": ["Mo 2.14 -0.85 0.00", "Se 3.93 -1.35 1.68", "Se 3.93 -1.35 -1.68", "Se -3.90 1.49 1.64", "Se -3.90 1.49 -1.64", "Mo -0.38 -0.86 0.00", "Mo -2.23 2.57 0.00", "Se -2.41 4.35 1.70", "Se -2.41 4.35 -1.70", "Mo 0.11 2.32 0.00", "Se 0.83 0.56 1.72", "Se 0.83 0.56 -1.72", "Mo -0.78 5.26 0.00", "Se 0.81 4.11 1.64", "Se 0.81 4.11 -1.64", "Mo -2.32 -3.28 0.00", "Se -0.70 -4.23 1.68", "Se -0.70 -4.23 -1.68", "Mo 0.88 -3.24 0.00", "Se -5.62 -1.36 1.63", "Se -5.62 -1.36 -1.63", "Mo -3.90 -0.42 0.00", "Se -2.21 -1.35 1.67", "Se -2.21 -1.35 -1.67"], "landing_from_above": ["Sc -1.42 0.90 2.23", "Mo 2.09 -1.00 0.00", "Se 3.95 -1.35 1.64", "Se 3.91 -1.37 -1.69", "Se -3.98 1.51 1.72", "Se -3.93 1.48 -1.58", "Mo -0.55 -0.68 0.17", "Mo -2.28 2.59 0.02", "Se -2.42 4.39 1.71", "Se -2.42 4.35 -1.71", "Mo 0.16 2.37 -0.02", "Se 1.10 0.71 1.72", "Se 0.80 0.49 -1.64", "Mo -0.80 5.26 -0.01", "Se 0.80 4.14 1.63", "Se 0.79 4.12 -1.69", "Mo -2.34 -3.26 0.04", "Se -0.68 -4.23 1.68", "Se -0.69 -4.18 -1.64", "Mo 0.99 -3.23 0.01", "Se -5.69 -1.40 1.66", "Se -5.62 -1.36 -1.61", "Mo -3.95 -0.44 0.07", "Se -2.38 -1.47 1.85", "Se -2.22 -1.32 -1.58"], "deepest_minimum": ["Sc -1.48 0.97 2.10", "Mo 2.85 0.23 0.00", "Se 4.08 -1.24 1.63", "Se 4.06 -1.22 -1.68", "Se -4.03 1.50 1.72", "Se -3.96 1.46 -1.62", "Mo -0.32 -1.06 0.08", "Mo -2.33 2.54 0.00", "Se -2.44 4.36 1.69", "Se -2.43 4.33 -1.70", "Mo 0.16 2.29 -0.01", "Se 1.05 0.52 1.78", "Se 0.89 0.42 -1.65", "Mo -0.81 5.24 0.00", "Se 0.79 4.12 1.63", "Se 0.78 4.10 -1.66", "Mo -2.41 -3.33 0.04", "Se -0.79 -4.31 1.71", "Se -0.82 -4.26 -1.68", "Mo 0.63 -3.22 0.02", "Se -5.68 -1.37 1.67", "Se -5.63 -1.35 -1.61", "Mo -3.96 -0.41 0.07", "Se -2.24 -1.47 1.80", "Se -2.19 -1.36 -1.57"], "top_of_the_path": ["Sc -1.58 0.59 0.74", "Mo 2.79 0.24 0.04", "Se 4.04 -1.25 1.65", "Se 4.00 -1.22 -1.65", "Se -3.90 1.51 1.70", "Se -3.83 1.42 -1.51", "Mo -0.09 -1.36 0.14", "Mo -2.31 2.90 -0.04", "Se -2.43 4.55 1.72", "Se -2.43 4.51 -1.83", "Mo 0.28 2.52 -0.04", "Se 0.92 0.56 1.78", "Se 0.81 0.40 -1.57", "Mo -0.79 5.36 -0.05", "Se 0.78 4.26 1.65", "Se 0.79 4.23 -1.74", "Mo -2.40 -3.44 0.06", "Se -0.78 -4.42 1.73", "Se -0.83 -4.33 -1.72", "Mo 0.73 -3.44 0.01", "Se -5.77 -1.44 1.76", "Se -5.68 -1.41 -1.63", "Mo -4.10 -0.59 0.13", "Se -2.27 -1.64 1.84", "Se -2.14 -1.38 -1.42"]}, "run_times": ["relaxation with r²SCAN+rVV10 in our DFT code (3 atoms): 7 s on 8 vCPUs (AMD EPYC).", "starting structures, relaxed by the learned potential PET-MAD-S 1.6 (77 atoms): 75 s on 4 vCPUs (AMD EPYC).", "r²SCAN+rVV10 relaxations in our DFT code, with searches for lower electronic states, 27 runs (77 to 78 atoms): 185 to 2,010 s each on 16 vCPUs (AMD EPYC, Intel Xeon).", "a search for resting places and paths, by the learned potential PET-MAD-S 1.6 (78 atoms): 1,663 s on 8 vCPUs (AMD EPYC).", "r²SCAN+rVV10 climbing elastic band in our DFT code, with a search for lower electronic states at its top, 6 runs (78 atoms): 1,470 to 4,251 s each on 16 vCPUs (AMD EPYC, Intel Xeon).", "single points in our DFT code, with searches for lower electronic states, by r²SCAN+rVV10, rev-vdW-DF2, RPBE, 5 runs (1 to 78 atoms): 42 to 3,303 s each on 16 vCPUs (AMD EPYC, AMD EPYC 9755, Intel Xeon).", "HSE06+rVV10 single point in our DFT code, started from r²SCAN+rVV10's, with searches for lower electronic states, 3 runs (78 atoms): 76 to 115 s each on one H100.", "single points in our DFT code, with searches for lower electronic states, by r²SCAN+rVV10 (77 atoms): 1,194 s on 16 vCPUs (Intel Xeon).", "HSE06+rVV10 single point in our DFT code, started from r²SCAN+rVV10's, with searches for lower electronic states, 2 runs (1 to 77 atoms): 17 to 102 s each on one H200.", "r²SCAN+rVV10 relaxation of the solid metal in our DFT code (2 atoms): 19 s on 8 vCPUs (AMD EPYC)."]}